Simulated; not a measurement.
{"material": "amorphous Si₅₆Al₃₇Zr₇ oxynitride with 6% N", "nominal_atomic_percent": {"Al": 13.4, "N": 3.83, "O": 59.97, "Si": 20.27, "Zr": 2.53}, "how_its_cells_were_made": "The learned potential PET-MAD-S 1.6 cooled 6 melts of about 100 atoms (starting temperature 3700 to 4300 K) at 82 to 95 K/ps, with its pressure corrected to DFT's, to 45% of their starting temperature, and then to 300 K in a few ps. VASP, in r²SCAN+rVV10 without spin, then relaxed each glass's atoms and volume at 0 K. Springs kept the hot anions from pairing. So fast a quench leaves more disorder than a real glass has, and the composition may really crystallise or unmix.", "cell": "Number 4 of 6. One cell's values scatter about the glass's.", "atoms_in_the_cell": {"Al": 14, "N": 4, "O": 61, "Si": 21, "Zr": 2}, "structure": {"method": "A learned potential's quench, last relaxed in r²SCAN+rVV10 by our DFT code.", "cubic_cell_side_angstrom": 10.877, "positions_angstrom": {"Al": [[8.94, 2.36, 8.85], [8.86, 8.56, 6.02], [2.79, 4.63, 10.42], [1.55, 3.98, 1.97], [7.09, 2.34, 6.71], [3.48, 9.83, 5.62], [5.57, 7.64, 6.98], [0.26, 0.88, 4.63], [1.12, 9.34, 1.18], [4.46, 8.92, 1.9], [9.7, 0.12, 10.36], [1.76, 7.55, 9.35], [0.33, 6.14, 7.13], [7.51, 5.09, 6.07]], "N": [[5.77, 9.85, 0.94], [7.91, 9.58, 2.72], [8.67, 9.62, 0.05], [1.31, 0.71, 3.03]], "O": [[10.55, 8.84, 2.14], [5.15, 9.3, 6.28], [10.78, 2.62, 4.9], [4.17, 7.27, 1.5], [8.6, 5.94, 2.59], [1.53, 7.54, 7.54], [8.69, 1.62, 10.61], [6.9, 1.42, 1.68], [3.47, 0.17, 4.4], [0.61, 9.89, 8.51], [7.12, 2.14, 8.51], [1.15, 4.75, 0.1], [4.17, 0.95, 1.94], [5.48, 1.19, 10.41], [4.63, 1.72, 8.0], [2.93, 10.2, 7.18], [6.29, 3.78, 6.22], [9.7, 1.43, 2.02], [3.85, 4.45, 5.54], [3.94, 6.92, 6.71], [0.72, 8.03, 10.85], [0.48, 0.49, 6.32], [6.05, 6.12, 5.98], [7.45, 7.9, 7.11], [9.67, 5.55, 0.32], [2.54, 8.45, 5.11], [0.38, 0.02, 0.5], [2.36, 2.61, 6.97], [3.04, 6.23, 9.56], [9.89, 10.7, 4.12], [3.08, 3.32, 9.43], [8.87, 2.62, 6.9], [0.0, 4.42, 6.67], [8.82, 7.31, 9.41], [2.39, 0.88, 9.13], [5.95, 5.48, 2.18], [6.49, 0.97, 5.89], [7.37, 7.59, 1.12], [5.16, 5.47, 10.6], [5.48, 7.41, 8.73], [1.58, 5.99, 5.73], [6.84, 7.37, 3.79], [10.84, 4.58, 2.49], [9.26, 9.89, 7.03], [5.19, 9.25, 3.49], [9.72, 7.12, 6.91], [6.38, 10.59, 8.13], [9.48, 8.18, 4.46], [2.71, 9.05, 9.61], [8.41, 3.59, 1.53], [1.18, 2.5, 1.08], [4.87, 4.9, 8.09], [0.34, 6.0, 8.97], [8.74, 4.43, 5.07], [3.32, 4.75, 1.28], [8.01, 5.36, 7.72], [2.77, 9.68, 1.95], [9.96, 3.65, 9.39], [2.19, 3.62, 3.56], [7.32, 9.55, 5.31], [9.88, 0.84, 8.7]], "Si": [[4.63, 5.76, 1.26], [9.53, 9.36, 3.36], [5.85, 1.11, 8.86], [8.44, 6.88, 7.94], [0.44, 1.26, 1.69], [7.37, 9.33, 1.11], [10.71, 4.88, 10.04], [9.82, 3.51, 5.85], [10.52, 10.72, 7.49], [5.01, 4.9, 6.48], [2.24, 10.22, 8.6], [6.74, 9.01, 3.83], [2.95, 0.3, 2.9], [3.06, 2.15, 8.34], [7.13, 6.56, 2.43], [6.39, 10.37, 6.49], [2.48, 7.29, 6.19], [4.69, 6.11, 9.17], [9.44, 4.8, 1.83], [5.55, 0.65, 1.07], [8.36, 2.01, 1.29]], "Zr": [[1.94, 3.88, 5.43], [9.55, 7.77, 0.26]]}}, "density": {"method": "The volume that VASP's r²SCAN+rVV10 gave after the learned potential's quench.", "known_error": "It was 4% from the measured density (root mean square) in 45 oxide glasses and dense films.", "g_per_cm3": 2.82}, "thermal_conductivity": {"method": "Calculated by the harmonic theory of Allen and Feldman, in r²SCAN+rVV10 without spin, by our plane-wave PAW DFT code. That relaxed the cell's atoms again at its volume, to 0.003 eV/Å, and found its force constants by perturbation theory, at 500 eV and Γ. They were interpolated to 4×4×4 wavevectors, with the long-ranged forces of the Born charges. A mode's diffusivity sums its couplings to the others by the heat flux, and we gave that sum's delta function a Gaussian's standard deviation of 1.5 meV, which is four spacings of the lower half of the modes. The modes have Bose–Einstein statistics, and the structure is frozen at every temperature. Anharmonicity, the long free paths of sound waves, any electrons' heat and a film's interfaces are left out.", "known_error": "It usually reads low, and it failed its check on films. For about 55 bulk oxide glasses at room temperature, it gave a median 0.8 of the measured value, and 0.65 to 1.1 for eight in ten. About a quarter of those were measured as diffusivities, which we multiplied by our own heat capacities. For 19 oxide and nitride films the median was 0.8 too, but that range was 0.5 to 1.6, and it predicted the changes between one laboratory's films no better than assuming none. In–Zn and In–Ga–Zn oxides read 0.45 to 0.75, and no oxide of Hf or Zr could be checked. Other temperatures are nearly unchecked, and the cold values can be much lower still, as Si₃N₄'s was at 100 K.", "at_300_k_w_per_m_k": 0.962, "along_x_y_and_z_at_300_k_w_per_m_k": [1.09, 0.914, 0.882], "by_temperature_w_per_m_k": {"100 K": 0.428, "150 K": 0.627, "200 K": 0.773, "250 K": 0.881, "300 K": 0.962, "400 K": 1.07, "500 K": 1.14, "600 K": 1.19}}, "dielectric_response": {"method": "Perturbation theory in r²SCAN+rVV10 by our DFT code, on a shifted 2×2×2 mesh, with the ions' part from the harmonic modes at Γ. One soft mode can dominate that part in a cell.", "known_error": "These weren't themselves checked against measurements. In 356 oxide cells both constants were a median 2% above those of a method in VASP, whose static constant erred by about 25% against measured oxides. That one was 1.6 to 1.8 times too high for five of nine films with much La or Zr, and only 0.4 to 0.6 of the four highest measured constants, those of Nb₂O₅, SrTa₂O₆, LaLuO₃ and a bismuth borate.", "electronic_dielectric_constant": 2.63, "static_dielectric_constant": 6.53, "mean_born_charges_e": {"Al": 2.81, "N": -2.07, "O": -1.75, "Si": 3.18, "Zr": 4.41}}, "run_times": ["r²SCAN+rVV10 relaxation, perturbation theory with a field and Allen–Feldman sums in our DFT code (102 atoms): 420 s on 16 vCPUs (AMD EPYC)."]}